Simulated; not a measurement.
{"formula": "CeS", "space_group": "Fm-3m", "property": "the elastic constants, and the bulk, shear and Young's moduli", "method": {"name": "small strains, starting from the crystal as relaxed in revPBE+D3", "program": "our DFT code", "run_in": "revPBE+D3", "as_run": ["Our DFT code strained the relaxed crystal, in revPBE+D3."], "in_general": "The cell is strained slightly along each independent direction, its atoms are relaxed, and the elastic constants are read from the stresses, in the ground state's own method and magnetic order. The moduli are Hill's means for a dense polycrystal at 0 K. They say how a perfect crystal gives at first, and nothing of when it yields or breaks. Our DFT code, VASP or ABINIT gives the forces and stresses, and our own scripts fit the constants to them. Outside our DFT code they also relax the atoms, and they correct VASP's stress for its cutoff."}, "notes": ["Our DFT code strained the relaxed crystal, in revPBE+D3."], "caution": "Some of these results are doubtful; see the notes after them.", "values": {"bulk_modulus_in_GPa": 96, "shear_modulus_in_GPa": 56, "Young's_modulus_in_GPa": 140}, "structure": {"cell": {"a": 5.589}, "sites": [["Ce", "4a", 0, 0, 0], ["S", "4b", 0.5, 0.5, 0.5]], "relaxed_in": "revPBE+D3", "starting_structure": "a measured one from the Crystallography Open Database"}, "notes_on_the_results": {"notes": ["Elastic constants in GPa (atoms relaxed under strains of about 2%): C₁₁ = 277, C₁₂ = 5.8, C₄₄ = 27.5.", "A polycrystal, by Hill's mean: bulk modulus 96.3 GPa, shear modulus 55.6 GPa, Young's modulus 140 GPa, Poisson's ratio 0.26. The crystal is so anisotropic that the mean is only a rough guide, since Reuss's and Voigt's bounds put the shear modulus between 40.3 and 70.8 GPa."]}, "run_times": {"this_calculation": ["Our DFT code, revPBE+D3 relaxation in a fixed cell for the elastic constants, 2 runs (2 atoms, 21×21×21 k-mesh, 1 step): 3 to 4 s each on 16 vCPUs (AMD EPYC)."]}}